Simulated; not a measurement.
{"formula": "Nd7NiBr12", "space_group": "R-3", "property": "orbital make-up of the electronic states", "method": {"name": "r²SCAN+rVV10, with Löwdin's projections of the states", "program": "our DFT code", "known_error": "In our tests on 61 crystals, our DFT code and VASP agreed within 0.05 eV on a centre and 1 point on a share nine times in ten, but another choice of orbitals often changes a share by 10 to 60% of itself, and typically moves a centre by 0.1 eV, or by 0.3 for an early metal's d and 0.7 for a metal's p."}, "notes": ["Our DFT code projects the states on free atoms' orbitals, made orthogonal by Löwdin's method, and our own script averages over energy, so counts and shares are approximate.", "A shell's centre is the mean energy of the middle 80% of its filled states, over all its element's atoms, and its marks are the means around their 10% and 90% points. Its count includes its share of the bonds, so a formally empty shell has one too.", "Energies are from the valence-band top, and states are counted down to −12 eV, or −17 for Nd 5d and Br 4p. A shell may have gaps between its marks, so its centre is a mean and needn't be a level. Weight in a distant band can pull a mark far out, and the centre too.", "The shares of the highest filled and the lowest empty state are means over any states that are degenerate with them. Those within 0.3 eV can differ, since a flatter band nearby can outweigh that state.", "The rest of the states lies in shells that aren't named, such as most elements' outer s, or in no orbital, as between the atoms. Most metals' empty p shells aren't projected on, so their neighbours' counts and shares take in part of that weight.", "The d shell of Nd is wide enough to take in part of the neighbours' states, so its weight in the filled states can be too high.", "These states are calculated without spin–orbit coupling, which would split Br 4p.", "The remaining notes are on the crystal's structure and ground state.", "Nd is calculated as trivalent, with its 4f electrons held in the core, so their moment and levels are left out. Its PAW file is pslibrary's, regenerated with an added f projector that was set by agreement with VASP.", "Nd is really divalent in salts such as its diiodide, but is held trivalent here. So this crystal may really lie above a mixture that holds Nd²⁺.", "r²SCAN+rVV10 can choose the wrong magnetic order, or give one to a crystal that really has none."], "caution": "The crystal's structure or ground state is in some doubt; see the notes after the results.", "values": {"filled_shells": {"Nd 5d": {"electrons_per_atom": 2.0, "centre_eV": -2.93, "lower_mark_eV": -6.7, "upper_mark_eV": -0.2}, "Ni 3d": {"electrons_per_atom": 8.6, "centre_eV": -2.37, "lower_mark_eV": -2.5, "upper_mark_eV": -2.3}, "Br 4p": {"electrons_per_atom": 5.4, "centre_eV": -4.94, "lower_mark_eV": -5.8, "upper_mark_eV": -4.1}}, "shares_within_0.3_eV_of_the_valence_band_top_percent": {"Nd 5d": 76, "Br 4p": 7, "Ni 3d": 3, "the rest": 14}, "shares_within_0.3_eV_of_the_conduction_band_bottom_percent": {"Nd 5d": 80, "Ni 3d": 8, "Br 4p": 7, "the rest": 5}, "shares_of_the_highest_filled_state_percent": {"Nd 5d": 77, "Br 4p": 9, "Ni 3d": 5, "the rest": 8}, "shares_of_the_lowest_empty_state_percent": {"Nd 5d": 79, "Ni 3d": 10, "Br 4p": 6, "the rest": 6}}, "structure": {"cell": {"a": 14.962, "c": 10.13}, "sites": [["Nd", "3a", 0, 0, 0], ["Nd", "18f", 0.0451, 0.1655, 0.3444], ["Ni", "3b", 0, 0, 0.5], ["Br", "18f", 0.0226, 0.5888, 0.1634], ["Br", "18f", 0.0511, 0.1867, 0.8444]], "relaxed_in": "r²SCAN+rVV10", "starting_structure": "a calculated one from the Alexandria database"}, "ground_state": {"method": "r²SCAN+rVV10", "program": "our DFT code", "energy_above_hull_meV_per_atom": 8, "magnetic_order_without_4f_moments": "antiferromagnetic", "kind_of_order_is_decided_in_this_method": false}, "notes_on_the_results": {"notes": ["The remaining notes are on the crystal's structure and ground state.", "In r²SCAN+rVV10, a gap as narrow as this crystal's is often half the real one, or less."]}, "run_times": {"this_property": ["Our DFT code, r²SCAN+rVV10 single point with density of states (40 atoms, 3×3×3 k-mesh, 5×5×5 k-mesh for the density of states, spin-polarised): 1.9 min on 16 vCPUs (AMD EPYC)."]}}